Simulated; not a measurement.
{"formula": "Zr6TiIn", "space_group": "P4/mmm", "property": "relaxed structure and formation energy", "method": {"name": "r²SCAN", "program": "dft", "known_error": "On alloys and other crystals with few anions or none in our tests, it missed measured formation enthalpies by 0.05 eV per atom and volumes by 1.5% on average. Its competing phases and elements may have used any of our builds. Put on one zero, their energies agreed within 0.13 meV per atom in nine of ten, but about one magnetic run in fifty ended in another state."}, "notes": ["A learned potential took the relaxation's first steps, and DFT finished it. No distortion of lower symmetry was looked for, except any that an order of spins or orbitals brings, so the crystal may be unstable against one.", "The hull is built from a list of measured and predicted phases of these elements, in the same method. Most of those were relaxed by a learned potential and then loosely by DFT, which in a few left the potential's cell as it was.", "In our tests the cohesive energies of 22 transition metals missed by 0.4 eV per atom on average, and a compound carries its elements' errors in proportion.", "The states at the Fermi level are averaged over about 0.1 eV.", "A label such as Zr1 counts that element's sites, in the structure's order.", "The formation energy is relative to ω-Zr (lower in r²SCAN than its usual form), ω-Ti (lower in r²SCAN than its usual form) and tetragonal In.", "Our list of phases has no other structure of this formula, so none was compared."], "caution": "Some of these results are doubtful; see the notes after them.", "values": {"formation_energy_eV_per_atom": -0.1, "energy_above_hull_meV_per_atom": 49, "cohesive_energy_eV_per_atom": 5.25, "band_gap_eV": 0.0, "states_at_fermi_level_per_eV_per_atom": 1.15, "unenhanced_sommerfeld_coefficient_mJ_per_K2_per_mol_of_atoms": 2.7, "density_g_per_cm3": 6.63, "volume_Å3_per_atom": 22.23, "magnetic_order": "antiferromagnetic", "kind_of_order_is_decided_in_this_method": true, "net_moment_μB_per_formula_unit": 0.0, "dimensions_of_bonding": 3, "is_polar": false, "nearest_neighbours_Å": {"Zr–Ti": 3.13, "Zr–Zr": 3.13, "Zr–In": 3.14}, "neighbours": {"Zr1": "8 Zr at 3.13 Å and 4 Ti at 3.14 Å [cuboctahedron]", "Zr2": "4 In at 3.14 Å and 8 Zr at 3.20 Å [cuboctahedron]", "Zr3": "8 Zr (2 at 3.13, 4 at 3.14 and 2 at 3.20 Å), 2 Ti at 3.13 Å and 2 In at 3.20 Å [cuboctahedron]", "Ti": "12 Zr (8 at 3.13 and 4 at 3.14 Å) [cuboctahedron]", "In": "12 Zr (4 at 3.14 and 8 at 3.20 Å) [cuboctahedron]"}, "lowest_mixture_of_other_formulas": [{"formula": "Zr3In", "space_group": "Pm-3m", "share_of_atoms": 0.5, "formation_energy_eV_per_atom": -0.298, "structure_is_from": "the Materials Project"}, {"formula": "Zr", "share_of_atoms": 0.375}, {"formula": "Ti", "share_of_atoms": 0.125}], "energy_above_that_mixture_meV_per_atom": 49}, "structure": {"cell": {"a": 4.436, "c": 9.039}, "sites": [["Zr", "1a", 0, 0, 0], ["Zr", "1b", 0, 0, 0.5], ["Zr", "4i", 0, 0.5, 0.2442], ["Ti", "1c", 0.5, 0.5, 0], ["In", "1d", 0.5, 0.5, 0.5]], "relaxed_in": "r²SCAN", "before_relaxation": {"source": "a calculated one from the Alexandria database", "space_group": "P4/mmm", "cell": {"a": 4.435, "c": 9.037}, "sites": [["Zr", "1a", 0, 0, 0], ["Zr", "1b", 0, 0, 0.5], ["Zr", "4i", 0, 0.5, 0.2427], ["Ti", "1c", 0.5, 0.5, 0], ["In", "1d", 0.5, 0.5, 0.5]]}}, "notes_on_the_results": {"notes": ["DFT often gives a metal weak moments that the real one lacks, so this one's may not be real.", "In its magnetic order, a distortion strains the crystal by up to 0.4%, which is averaged out in the structure that is given."]}, "run_times": {"relaxation_and_ground_state": ["The learned potential PET-MAD, first guess at the structure, which DFT may not use (8 atoms): 12 s on 4 vCPUs (AMD EPYC).", "r²SCAN single point, 10 runs: from 8 s (8 atoms, 192 k-points, light settings) to 64 s (8 atoms, 512 k-points, spin-polarised) on 4 vCPUs (AMD EPYC), summing to 4.7 min.", "r²SCAN single point, 5 runs (16 atoms, spin-polarised): from 11 s (96 k-points, light settings) to 66 s (256 k-points) on 16 vCPUs (AMD EPYC), summing to 2.8 min.", "r²SCAN relaxation, 3 runs (spin-polarised): from 26 s (8 atoms, 216 k-points, 6 steps) to 87 s (16 atoms, 256 k-points, 5 steps) on 16 vCPUs (AMD EPYC), summing to 2.4 min.", "r²SCAN single point (16 atoms, 100 k-points, spin-polarised, light settings): 1.9 min on 4 vCPUs (AMD EPYC).", "r²SCAN single point (16 atoms, 128 k-points, spin-polarised, light settings): 56 s on 16 vCPUs (AMD EPYC).", "r²SCAN single point with band energies (16 atoms, 256 k-points, bands at 120 k-points, spin-polarised): 73 s on 16 vCPUs (AMD EPYC).", "Together these used 2.4 vCPU-hours."]}}